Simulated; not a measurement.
{"formula": "Ce5C6Br3", "space_group": "C2/m", "property": "surface energy and work function", "of": {"face": "(2 0 -1)", "terminations": ["Br, with Ce at 0.15 Å beneath it as cut", "C, with C at 1.15 Å beneath it as cut"]}, "method": {"name": "r²SCAN on a slab", "program": "dft", "known_error": "In our r²SCAN tests on four faces of Fe and Ni, work functions were 0.25 to 1.0 eV too low, and Fe's mean surface energy matched measurement; other magnets' are untested."}, "notes": ["The slab was started in the crystal's magnetic order, and no other was tried at the face.", "Its f electrons can settle in other orbitals than the crystal's, which isn't checked directly. In our tests that moved a metal's surface energy by about 0.1 J/m², and made an oxide's far too high.", "The surface stress is rough: in our test on one face of a metal, it went from 0.8 to 1.9 N/m with the mesh and the thickness.", "The moments are sizes, for each element's outermost atoms, however deep those lie. Each is within a sphere whose radius is about 0.4 of its atom's shortest bond, so a change in that bond at the face changes the value by that alone.", "The cut breaks 9.3 Ce–C (2.46 to 2.78 Å), 3.7 Ce–Br (3.18 Å) and 1.9 Ce–Ce (3.41 Å) bonds per nm², for the two new faces together.", "The slab's two sides differ, so its energy and stress are their means, and any pair of numbers is in the order of the terminations.", "The slab is bare and stoichiometric. A learned potential (PET-OMat) chose its cut and starting positions, from which r²SCAN relaxed it, with its middle held. A reconstruction may have been missed, and no other thickness was tried.", "The remaining notes are on the crystal's structure and ground state.", "r²SCAN leaves the 4f electron of trivalent Ce at the Fermi level, which can make an insulator a metal. A partly filled 4f shell has several states in r²SCAN, and a calculation can end in one that is up to 0.1 eV per atom above the lowest.", "r²SCAN can give a metal moments that are too large, or that the real one lacks, and can choose the wrong order."], "caution": "Some of these results are doubtful; see the notes after them.", "structure": {"cell": {"a": 22.606, "b": 3.906, "c": 16.472, "beta": 124.15}, "sites": [["Ce", "4i", 0.0001, 0, 0.3966], ["Ce", "4i", 0.0022, 0, 0.8985], ["Ce", "4i", 0.33, 0, 0.6191], ["Ce", "4i", 0.3344, 0, 0.4004], ["Ce", "4i", 0.3384, 0, 0.8518], ["C", "4i", 0.1281, 0, 0.2308], ["C", "4i", 0.1297, 0, 0.4673], ["C", "4i", 0.1983, 0, 0.2858], ["C", "4i", 0.2002, 0, 0.5169], ["C", "4i", 0.4644, 0, 0.4803], ["C", "4i", 0.4641, 0, 0.9649], ["Br", "4i", 0.1691, 0, 0.0137], ["Br", "4i", 0.1695, 0, 0.7489], ["Br", "4i", 0.4847, 0, 0.2383]], "relaxed_in": "r²SCAN", "starting_structure": "a calculated one from the Materials Project", "slab": {"atoms": 56, "thickness_A": 11.2, "surface_cell": {"a": 7.81, "b": 13.92, "gamma": 98.0}}}, "values": {"mean_surface_energy_J_per_m2": 0.66, "work_function_eV": [3.19, 4.87], "mean_tensile_surface_stress_averaged_over_directions_N_per_m": -0.2, "outer_atoms_move_out_from_slab_middle_A": [{"Br": -0.06}, {"C": -0.39}], "moment_within_spheres_of_topmost_atoms_μB": [{"Ce": 0.97}, {"Ce": 0.89}], "their_moment_within_spheres_in_the_crystal_μB": [{"Ce": 0.86}, {"Ce": 0.86}]}, "ground_state": {"method": "r²SCAN", "program": "dft", "energy_above_hull_meV_per_atom": 21, "magnetic_order": "antiferromagnetic", "kind_of_order_is_decided_in_this_method": false}, "notes_on_the_results": {"notes": ["The final run, on a finer mesh than the relaxation's, leaves forces of up to 0.12 eV/Å, so the moves are rough.", "Another cut of this face gives 0.6 J/m², as the mean of its two sides.", "The remaining notes are on the crystal's structure and ground state.", "Two compounds that might be among its lowest competing phases, Ce₁₂C₆Br₁₇ (structure by analogy, space group C2/c, with 70 atoms in its primitive cell) and Ce₃C₂Br₃ (from the Materials Project, space group C222_1, with 64 atoms in its primitive cell), went uncalculated, so the energy above the hull may be too low.", "The magnetic order is undecided, since the lowest states are too close to rank with confidence.", "In its magnetic order, a distortion shifts atoms by up to 0.03 Å, which is averaged out in the structure that is given."]}, "run_times": {"this_property": ["The learned potential PET-OMat, first guess at the structure, which DFT may not use (56 atoms): 14 s on 4 vCPUs (AMD EPYC).", "The learned potential PET-OMat, screening and relaxations of candidate slabs, 4 runs: from 1.9 min (at most 96 atoms, 2 faces) to 20 min (at most 186 atoms, 12 faces) on 16 vCPUs (AMD EPYC), summing to 28 min.", "r²SCAN relaxation in a fixed cell (112 atoms, 9 k-points, spin-polarised, cell with vacuum, 11 steps): 37 min on 32 vCPUs (Intel Xeon).", "r²SCAN relaxation in a fixed cell, 4 runs (56 atoms, spin-polarised, cell with vacuum): from 17 min (15 k-points, 7 steps) to 38 min (20 k-points, 14 steps) on 16 vCPUs (Intel Xeon), summing to 1.9 h.", "r²SCAN single point (112 atoms, 20 k-points, spin-polarised, cell with vacuum): 37 min on 32 vCPUs (Intel Xeon).", "r²SCAN single point, 7 runs (56 atoms, spin-polarised): from 12 min (168 k-points) to 32 min (28 k-points, cell with vacuum) on 16 vCPUs (Intel Xeon), summing to 2.5 h.", "Together these used 117 vCPU-hours.", "These runs were for 5 cuts of its faces together."]}}